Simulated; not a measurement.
{"formula": "MnInCr2O6", "space_group": "P1", "property": "magnetic ordering temperature, exchange couplings and magnons", "method": {"name": "r²SCAN+U (U = 1.7 eV on Mn and 1 eV on Cr) fit to collinear orders' energies, with a classical Monte Carlo", "program": "The DFT code and UppASD 6.0.2", "known_error": "On oxides and fluorides with a U it was mostly too low, and came within a quarter of the measured ordering temperature for 7 of 9 in our first test but only 1 of 11 in a second, where it gave 0.1 to 2 times the measured one, and it was far too high for a ferromagnetic iodide."}, "notes": ["These values belong to the calculated collinear order, which may well not be the real one, and another order would have others.", "The couplings are from the energies of collinear orders, with the relaxed crystal held. 27 runs were made, in cells of up to 20 atoms. The k-meshes have 48 to 100 points.", "The model leaves out anisotropy, which can hold a collinear order against a small gain.", "The Curie–Weiss temperature is much rougher than an ordering temperature, and can have the wrong sign where couplings compete.", "A coupling's neighbours are the number of such pairs that an atom of its first site has, on average.", "With a U the couplings and magnons may still be too strong. Classical spins order too low, which can hide that in the temperature.", "An element's sites are numbered as they come in the structure.", "The remaining notes are on the crystal's structure and ground state.", "In our tests on oxides, the gap in r²SCAN with a U missed measured ones by 0.5 eV on average, and was about as often too wide as too narrow.", "r²SCAN+U can choose the wrong magnetic order, or give one to a crystal that really has none."], "caution": "Some of these results are doubtful; see the notes after them.", "values": {"neel_temperature_K": null, "mean_field_temperature_K": null, "curie_weiss_temperature_K": 21, "model_keeps_the_order": false, "magnon_bandwidth_meV": null, "mean_spins_with_what_they_induce_μB": {"Mn": 4.0, "Cr1": 3.0, "Cr2": 3.0}, "chief_couplings": [{"pair": "Mn–Cr1", "distance_Å": 2.78, "neighbours": 1, "spins": "opposed", "J_meV": -1.8}, {"pair": "Mn–Cr1", "distance_Å": 3.43, "neighbours": 1, "spins": "parallel", "J_meV": 5.6}, {"pair": "Mn–Cr1", "distance_Å": 3.47, "neighbours": 1, "spins": "opposed", "J_meV": 6.3}, {"pair": "Mn–Cr1", "distance_Å": 3.52, "neighbours": 1, "spins": "opposed", "J_meV": -11.1}, {"pair": "Mn–Cr2", "distance_Å": 2.96, "neighbours": 1, "spins": "opposed", "J_meV": -6.6}, {"pair": "Mn–Cr2", "distance_Å": 3.03, "neighbours": 1, "spins": "parallel", "J_meV": 7.8}, {"pair": "Mn–Cr2", "distance_Å": 3.03, "neighbours": 1, "spins": "parallel", "J_meV": 2.8}, {"pair": "Cr1–Cr2", "distance_Å": 3.69, "neighbours": 1, "spins": "parallel", "J_meV": 3.0}, {"pair": "Cr1–Cr2", "distance_Å": 3.69, "neighbours": 1, "spins": "opposed", "J_meV": 0.9}, {"pair": "Cr1–Cr2", "distance_Å": 3.75, "neighbours": 1, "spins": "opposed", "J_meV": -5.6}, {"pair": "Cr1–Cr2", "distance_Å": 3.75, "neighbours": 1, "spins": "parallel", "J_meV": 3.5}, {"pair": "Cr1–Cr2", "distance_Å": 3.8, "neighbours": 1, "spins": "parallel", "J_meV": 2.4}, {"pair": "Cr1–Cr2", "distance_Å": 3.85, "neighbours": 1, "spins": "opposed", "J_meV": 2.0}]}, "structure": {"cell": {"a": 5.104, "b": 5.131, "c": 5.41, "alpha": 62.08, "beta": 63.43, "gamma": 61.38}, "sites": [["Mn", "1a", 0, 0, 0], ["In", "1a", 0.491, 0.4871, 0.5351], ["Cr", "1a", 0.2044, 0.2034, 0.3921], ["Cr", "1a", 0.6962, 0.6982, 0.908], ["O", "1a", 0.0674, 0.4019, 0.7084], ["O", "1a", 0.2999, 0.9269, 0.1764], ["O", "1a", 0.4313, 0.8316, 0.6691], ["O", "1a", 0.5749, 0.3242, 0.1839], ["O", "1a", 0.8312, 0.0683, 0.6983], ["O", "1a", 0.9254, 0.5991, 0.182]], "relaxed_in": "r²SCAN+U (U = 1.7 eV on Mn and 1 eV on Cr)", "starting_structure": "a calculated one from the Alexandria database"}, "ground_state": {"method": "r²SCAN+U", "program": "dft", "energy_above_hull_meV_per_atom": 69, "magnetic_order": "antiferromagnetic"}, "notes_on_the_results": {"notes": ["They are fitted to E = −Σ J e·e over pairs of unit vectors, so a positive J favours parallel spins. There are 16 couplings, out to 5.1 Å, which take in those of longer bonds. Of the couplings, 3 are too small to tell from none, and taken as none. The fit has no separate term for one bond within that reach, at 5.10 Å, so its coupling is either missing or taken in by others. The fit misses the energies by 0.30 meV per spin, where those energies span 24 meV per spin. So large a misfit could hide weak couplings that matter, so the results are rough.", "All of one atom's couplings add up to: Mn +29.4, Cr1 +23.7, Cr2 +28.8 meV. In such a sum each counts as positive where it favours this order. In the model, parallel spins lie 11 meV per spin above this order, with the structure held.", "Cooled in UppASD, the model ends in a spiral or canted state, 0.78 meV per spin below this order. That gain is 5.4% of the cooled state's energy. In that state the Mn–Cr2 pairs at 3.03 Å that are parallel in this order have a mean cosine of +0.62, and the Mn–Cr1 pairs at 3.47 Å that are opposed in this order have a mean cosine of +0.47.", "In a classical Monte Carlo (UppASD) the cooled state orders at 55 K, against 113 K in mean field. Since that state isn't the collinear order that was calculated, neither of its temperatures is given as a value.", "With the same couplings, quantum spins that all had one S would have mean-field and Curie–Weiss temperatures (S + 1)/S times as large as these classical ones. But the model's moments differ in size, and if the real spins do too, no such factor holds."]}, "run_times": {"this_property": ["r²SCAN+U single point, 24 runs (20 atoms, spin-polarised): from 11 s to 28 s (both of those: 48 k-points) on 16 vCPUs (AMD EPYC), summing to 6.4 min.", "r²SCAN+U single point, 3 runs (10 atoms, 100 k-points, spin-polarised): 23 to 31 s each on 4 vCPUs (AMD EPYC), summing to 81 s.", "UppASD, classical Heisenberg Monte Carlo temperature scan with the model's ground state (6 spins and 26 couplings per cell, supercells of some thousands of spins): 5.9 min on 16 vCPUs (AMD EPYC).", "Together these used 3.4 vCPU-hours."]}}